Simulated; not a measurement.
{"formula": "LaGaO3", "space_group": "Pnma", "property": "how the gap and the moments change with volume and pressure", "method": {"name": "a calculation under pressure, starting from the crystal as relaxed in revPBE+D3", "program": "our DFT code", "run_in": "revPBE+D3", "as_run": ["Our DFT code calculated the response to pressure, in revPBE+D3."], "in_general": "The crystal is held at 2% less and more volume, or 1% if its gap is narrow, with its shape and atoms relaxed, in the ground state's own method and magnetic order. The gap is that method's own, and not a hybrid's. No slope counts where the two sides differ widely, as when another band edge or spin state takes over. Our DFT code or VASP gives each cell's forces, stress, moments and levels. Our DFT code relaxes the atoms, and our own scripts do so for VASP, whose stress they correct for its cutoff. They also choose the cells and take differences."}, "structure": {"cell": {"a": 5.538, "b": 7.823, "c": 5.532}, "sites": [["La", "4c", 0.03, 0.25, 0.4931], ["Ga", "4a", 0, 0, 0], ["O", "4c", -0.0128, 0.25, 0.9245], ["O", "8d", 0.2174, 0.5404, 0.7181]], "relaxed_in": "revPBE+D3", "starting_structure": "a measured one from the Crystallography Open Database"}, "values": {"gap's_slope_with_the_logarithm_of_the_volume_in_eV": -10.18, "gap's_slope_with_pressure_in_meV_per_GPa": 63.9, "least_direct_gap's_slope_with_the_logarithm_of_the_volume_in_eV": -10.34, "growth_of_the_moments_for_1%_more_volume_in_%": null, "bulk_modulus_under_hydrostatic_pressure_in_GPa": 159}, "notes_on_the_results": {"notes": ["Our DFT code calculated the response to pressure, in revPBE+D3.", "Under pressure: with 2% less and more volume (steps of 0.02 in ln V), and the shape and atoms relaxed, the pressure changes by +3.34 and −3.04 GPa, which is a bulk modulus of 159 GPa. Each 1% of volume changes a by 0.42%, b by 0.35% and c by 0.23%.", "The revPBE+D3 gap changes by +207 meV when squeezed and by −201 meV when stretched, so dE/d ln V is −10.18 eV and dE/dP is 63.9 meV per GPa.", "The least direct gap changes by +209 meV when squeezed and by −204 meV when stretched, so its dE/d ln V is −10.34 eV and its dE/dP is 64.8 meV per GPa."]}, "run_times": {"this_calculation": ["Our DFT code, revPBE+D3 relaxation in a fixed cell, 6 runs (20 atoms, 150 k-points): from 6 s (2 steps) to 33 s (5 steps) on 16 vCPUs, summing to 1.7 min.", "Our DFT code, revPBE+D3 single point with band energies, 3 runs (20 atoms, 36 k-points, bands at 41 k-points): 9 s each on 4 vCPUs (AMD EPYC), summing to 27 s.", "Together these used 29 vCPU-minutes."]}}